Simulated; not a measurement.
{"material": "A free film of rutile (P4₂/mnm) SnO2 with (110) faces, 4 layers of cations thick, at its crystal's own lattice, bare", "series": ["A free film of a compound in the phase rutile (P4₂/mnm) with (110) faces, 4 layers of cations thick, at its crystal's own lattice, bare. What changes is the compound.", "A free film of rutile (P4₂/mnm) SnO2 with (110) faces, at its crystal's own lattice, bare. What changes is the thickness.", "A free film of SnO2, about 1.5 nm thick, at its crystal's own lattice, bare. What changes is the phase and its face.", "A free film of rutile (P4₂/mnm) SnO2 with (110) faces, 4 layers of cations thick, bare. What changes is the strain."], "method": "Plane-wave PAW DFT in VASP 6.6.1, with static nuclei and a 600 eV cutoff, on a neutral periodic film of Sn8O16 with 14 Å of vacuum and a dipole correction. It was cut from the crystal's r²SCAN+rVV10 structure (indexed on a cell of 4.748, 4.748 and 3.201 Å at 90.0°, 90.0° and 90.0°), with a face of 3.201 × 6.715 Å at 90.0°. Energies are on a 4×2 k-mesh that is shifted off Γ. Levels are on a 6×4 one with Γ, which can miss a band's edge, and so are HSE06's energies, as differences from r²SCAN+rVV10's. One-shot HSE06 is HSE06's energy and levels on r²SCAN+rVV10's orbitals, without self-consistency. There is no vibrational energy, substrate or electrode. The learned potential PET-MAD, with an electrostatic term of ours, relaxed 126 arrangements of a face on 1 cut between the layers of cations, with the inside held, and then 10 whole films. With its steps, r²SCAN+rVV10 relaxed 1 structure. No larger cell was searched, and no other phase unless the film fell into it. Every atom was free, with no symmetry. The other functionals' values are single points on that structure and on its crystal's. By our own marks, a film keeps its phase if at most a twentieth of its middle layers' bonds break, as few are new, and as vectors they lie within 0.35 Å of the crystal's on average. A bond that moves by over 1.2 Å counts as broken.", "known_errors": ["r²SCAN+rVV10's bare surface energies, as means over Wulff shapes, against 17 measured on oxides, nearly all by calorimetry on powders: 28% off on average (our mark is 25%), and 7 are too large in size; the changes between them are 79% off (mark 50%), and 37 of 49 go the right way. This missed our marks. The measurements disagree too: monoclinic ZrO2 has 3.45 J/m² by its heat of solution (Radha et al., 2009), and 1.93 by that of adsorbing water (Drazin and Castro, 2015).", "r²SCAN+rVV10's shifts of the outer atoms, against 18 from diffraction on TiO2, Al2O3, MgO and ZnO: 64% off on average (our mark is 40%), and 12 are too large in size; 16 of 18 have the right sign. This missed our marks.", "The crystals' ionisation energies in HSE06, one-shot or self-consistent, against 9 from photoemission on oxides and GaN: 7% off on average (our mark is 10%), and 3 are too large in size; the changes between them are 71% off (mark 50%), and 24 of 27 go the right way. This missed our marks.", "A search with twice the effort, from another seed, found a lower form, by over 0.02 J/m², in 0 of 40 bare films that keep their phase. The largest gain was 0.00 J/m², or 0% of their mean surface energy.", "The records give the forms so found, but a film with no such start may have missed as much.", "In PBEsol, Quantum ESPRESSO's energies for each area differ from VASP's by 1.1% on average, in 82 of our bare films.", "On average over the 16 of our bare SnO2 films that had both, one-shot HSE06 differs from self-consistent HSE06 by 1.1% in the energy for each area, +0.05 eV (+0.6%) in the ionisation energy and +0.01 eV (+0.5%) in the gap."], "thickness_at_the_crystal's_density_nm": 1.34, "r²SCAN+rVV10_phase": "Of the 30 bonds that its middle has as cut, it has broken 0, and it has made 0 new. As vectors they lie 0.09 Å from the crystal's. The coordination there is 6.0. So it keeps its phase.", "energies": {"about": "The film's energy over that of its crystal, for the area of its two faces, so it's their mean.", "surface_energy_J_per_m2": {"r²SCAN+rVV10": 1.516, "r²SCAN": 1.304, "PBEsol": 1.137, "LDA": 1.346, "one-shot HSE06": 1.215, "spread_as_percent_of_the_main_value": 25}, "the_compound's_usual_phase": "rutile (P4₂/mnm)", "the_film's_energy_over_that_phase's_crystal_meV_per_cation": {"r²SCAN+rVV10": 508.3, "r²SCAN": 437.2, "PBEsol": 381.1, "LDA": 451.4, "one-shot HSE06": 407.6}}, "r²SCAN+rVV10_stress": {"about": "The film's stress beyond its crystal's, as the mean of its two faces. It's positive where a face would shrink, and x is along the cell's first axis.", "surface_stress_N_per_m": {"xx": 3.1, "yy": -0.79, "xy": 0.0}}, "levels_eV": {"the_top's_vacuum_over_the_bottom's": {"r²SCAN+rVV10": 0.0, "r²SCAN": 0.0, "PBEsol": 0.0, "LDA": 0.0}, "about_the_edges": "Against the vacuum beside each face. The film's own edges are its last filled and first empty levels, wherever in the film they lie. The crystal's edges are those of the bulk, placed by the mean potential at the middle layers' cations, so they leave out surface states and confinement.", "the_film's_own_edges": {"r²SCAN+rVV10": {"top": {"ionisation_energy": 7.84, "electron_affinity": 6.43}, "bottom": {"ionisation_energy": 7.84, "electron_affinity": 6.43}, "gap": 1.41}, "one-shot HSE06": {"top": {"ionisation_energy": 8.71, "electron_affinity": 6.27}, "bottom": {"ionisation_energy": 8.71, "electron_affinity": 6.27}, "gap": 2.44}}, "the_crystal's_edges": {"r²SCAN+rVV10": {"top": {"ionisation_energy": 8.31, "electron_affinity": 6.54}, "bottom": {"ionisation_energy": 8.32, "electron_affinity": 6.54}, "gap": 1.78}, "one-shot HSE06": {"top": {"ionisation_energy": 9.19, "electron_affinity": 6.32}, "bottom": {"ionisation_energy": 9.19, "electron_affinity": 6.32}, "gap": 2.87}}}, "r²SCAN+rVV10_structure": {"about": "Coordinations are Hoppe's effective ones, with their weighted bond lengths. An anion's charge is Bader's, with its hydrogens'. A face's anions are those down to 1.2 Å under its outer layer of cations.", "space_group_within_0.05_A": "P2/m", "its_cut_leaves_two_like_faces": true, "the_crystal": {"coordination": 6.0, "bond_A": 2.061, "bader_charge_e": 2.61, "anions": ["4 O on 3 cations at 2.06 Å, -1.30 e"]}, "layers_of_cations_from_the_top": {"coordination": [5.3, 6.0, 6.0, 5.3], "bond_A": [2.052, 2.062, 2.062, 2.052], "bader_charge_e": [2.52, 2.6, 2.6, 2.52]}, "spacings_between_them_A": [3.399, 3.353, 3.399], "their_changes_from_the_crystal's_percent": [1.3, -0.1, 1.3], "each_face's_anions_and_any_foreign_ones_inside": {"top": ["1 O on 2 cations at 1.98 Å, -1.20 e", "2 O on 3 cations at 2.07 Å, -1.26 e"], "bottom": ["1 O on 2 cations at 1.98 Å, -1.20 e", "2 O on 3 cations at 2.07 Å, -1.26 e"]}, "cell_A": [[3.201, 0.0, 0.0], [0.0, 6.715, 0.0], [0.0, 0.0, 26.9]], "fractional_positions": {"O": "0.0006 0.0029 0.7395; 0.5006 0.6880 0.6917; 0.5006 0.3164 0.6917; 0.0006 0.0018 0.6422; 0.0006 0.5008 0.6074; 0.5006 0.8047 0.5632; 0.5006 0.1966 0.5630; 0.0006 0.5006 0.5103; 0.0006 0.9991 0.4897; 0.5006 0.3031 0.4370; 0.5006 0.6950 0.4368; 0.0006 0.9989 0.3926; 0.0007 0.4977 0.3578; 0.5007 0.8116 0.3083; 0.5007 0.1831 0.3083; 0.0007 0.4967 0.2605", "Sn": "0.5006 0.0023 0.6962; 0.0006 0.5021 0.6812; 0.0006 0.0007 0.5671; 0.5006 0.5006 0.5575; 0.5006 0.9991 0.4425; 0.0006 0.4990 0.4328; 0.0006 0.9975 0.3188; 0.5007 0.4973 0.3038"}}, "run_times": ["a crystal's r²SCAN+rVV10 relaxation in VASP, with steps from PET-MAD (6 atoms): 398 s on 16 vCPUs (AMD EPYC).", "a search of the faces with the learned potential PET-MAD, 2 runs (24 atoms): 132 to 418 s each on 16 vCPUs (AMD EPYC).", "a film's r²SCAN+rVV10 relaxation in VASP, with steps from PET-MAD (24 atoms): 646 s on 16 vCPUs (AMD EPYC).", "a film's single points in VASP, in r²SCAN+rVV10, r²SCAN, PBEsol and the LDA, with Bader's charges by critic2 (24 atoms): 675 s on 16 vCPUs (AMD EPYC).", "a film's one-shot HSE06 single point in VASP, after one in r²SCAN+rVV10 (24 atoms): 1,050 s on 16 vCPUs (Intel Xeon).", "a crystal's single points in VASP, in r²SCAN+rVV10, r²SCAN, PBEsol and the LDA, with Bader's charges by critic2 (6 atoms): 240 s on 8 vCPUs (AMD EPYC).", "a crystal's one-shot HSE06 single point in VASP, after one in r²SCAN+rVV10, 2 runs (6 atoms): 343 to 525 s each on 16 vCPUs (AMD EPYC).", "a crystal's single points in VASP, in r²SCAN+rVV10, r²SCAN, PBEsol and the LDA, with Bader's charges by critic2 (6 atoms): 265 s on 16 vCPUs (Intel Xeon)."]}